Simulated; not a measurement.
{"formula": "TbVO4", "space_group": "I4_1/amd", "property": "the elastic constants, and the bulk, shear and Young's moduli", "method": {"name": "small strains, starting from the crystal as relaxed in PBE+U (U = 2.4 eV on V)", "program": "our DFT code", "run_in": "PBE+U", "as_run": ["Our DFT code strained the relaxed crystal, in PBE+U."], "in_general": "The cell is strained slightly along each independent direction, its atoms are relaxed, and the elastic constants are read from the stresses, in the ground state's own method and magnetic order. The moduli are Hill's means for a dense polycrystal at 0 K. They say how a perfect crystal gives at first, and nothing of when it yields or breaks. Our DFT code, VASP or ABINIT gives the forces and stresses, and our own scripts fit the constants to them. Outside our DFT code they also relax the atoms, and they correct VASP's stress for its cutoff.", "caveats": ["Our PAW files hold the 4f electrons of Tb in the core, as those of a trivalent ion, so its 4f moments and levels are left out unless a method treats that shell by name."]}, "notes": ["Our DFT code strained the relaxed crystal, in PBE+U."], "caution": "Some of these results are doubtful; see the notes after them.", "values": {"bulk_modulus_in_GPa": 127, "shear_modulus_in_GPa": 49, "Young's_modulus_in_GPa": 130}, "structure": {"origin_choice": 2, "cell": {"a": 7.227, "c": 6.337}, "sites": [["Tb", "4a", 0, 0.75, 0.125], ["V", "4b", 0, 0.25, 0.375], ["O", "16h", 0, 0.067, 0.2012]], "relaxed_in": "PBE+U (U = 2.4 eV on V)", "starting_structure": "a measured one from the Crystallography Open Database"}, "notes_on_the_results": {"notes": ["Elastic constants in GPa (atoms relaxed under strains of about 1%, x along a and y in the plane of a and b): C₁₁ = 226, C₁₂ = 43.4, C₁₃ = 81.7, C₃₃ = 296, C₄₄ = 44.5, C₆₆ = 17.4.", "A polycrystal, by Hill's mean: bulk modulus 127 GPa, shear modulus 48.7 GPa, Young's modulus 130 GPa, Poisson's ratio 0.33. The crystal is so anisotropic that the mean is only a rough guide, since Reuss's and Voigt's bounds put the shear modulus between 40.0 and 57.4 GPa."]}, "run_times": {"this_calculation": ["Our DFT code, PBE+U relaxation in a fixed cell for the elastic constants, 2 runs (12 atoms, 5×5×5 k-mesh, 6 steps): 21 s each on 16 vCPUs (AMD EPYC).", "Our DFT code, PBE+U relaxation in a fixed cell for the elastic constants, 2 runs (12 atoms, 5×5×5 k-mesh, 4 steps): 15 to 16 s each on 4 vCPUs (AMD EPYC).", "Together these used 13 vCPU-minutes."]}}